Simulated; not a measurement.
{"formula": "SrYAlS4", "space_group": "P2_1/m", "property": "Bader charges", "method": {"name": "r²SCAN, with Bader's analysis of the density", "program": "our DFT code", "known_error": "In our tests on over 100 crystals, our DFT code's and VASP's mean charges of an element differed by 0.01 e in the median, and by about 0.3 e at most, in perchlorates, where our DFT code's match a calculation with all the electrons."}, "notes": ["A Bader charge is not an oxidation state: in a salt it's usually smaller, and in an alloy it also counts how the atoms share the space.", "Our own script averages the atoms' charges, and gives any maximum of the density on a bond between two like atoms of a non-metal or metalloid to those atoms.", "The remaining notes are on the crystal's structure and ground state.", "The gap in r²SCAN is typically 20 to 30% too narrow, by our tests."], "values": {"mean_charges_e": {"Sr": 1.59, "Y": 2.06, "Al": 2.36, "S": -1.5}, "mean_basin_volumes_Å3": {"Sr": 19.3, "Y": 14.9, "Al": 4.7, "S": 31.7}}, "structure": {"cell": {"a": 6.511, "b": 6.645, "c": 8.015, "beta": 107.18}, "sites": [["Sr", "2e", 0.2481, 0.25, 0.4388], ["Y", "2e", 0.28, 0.25, 0.947], ["Al", "2e", 0.7407, 0.25, 0.8196], ["S", "2e", 0.9403, 0.25, 0.6399], ["S", "2e", 0.9482, 0.25, 0.0919], ["S", "4f", 0.4983, 0.0024, 0.2292]], "relaxed_in": "r²SCAN", "starting_structure": "a calculated one from the Alexandria database"}, "ground_state": {"method": "r²SCAN", "program": "our DFT code", "energy_above_hull_meV_per_atom": 67, "magnetic_order": "none"}, "run_times": {"this_property": ["Our DFT code, r²SCAN single point with Bader charges (14 atoms, 120 k-points): 34 s on 4 vCPUs (AMD EPYC)."]}}